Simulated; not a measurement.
{"formula": "C4H9Br2NO2", "space_group": "P2_12_12_1", "property": "effective masses", "method": {"name": "r²SCAN+rVV10 without spin–orbit coupling or phonons, as the bare bands' conductivity masses, averaged over each edge's carriers at 300 K", "program": "The DFT code and BoltzTraP2 26.3.1"}, "notes": ["A carrier's mass is the harmonic mean over directions.", "The distance to the next band is the least at one k-point, among the states within 0.1 eV of the edge.", "A density-of-states mass gives the effective density of states at 300 K, and can lie under the conductivity mass where a band isn't parabolic.", "Values are capped at 50 mₑ. A heavier mass is only rough, and the interpolation's noise can make it far too light.", "Coordinates of k are in the reciprocal axes of the conventional cell.", "The remaining notes are on the crystal's structure and ground state.", "In a crystal of molecules, the gap in r²SCAN+rVV10 was typically 35 to 45% narrower than by G₀W₀ in our tests."], "structure": {"cell": {"a": 5.163, "b": 11.712, "c": 13.793}, "sites": [["C", "4a", -0.0039, 0.1505, 0.2001], ["C", "4a", 0.0878, 0.5293, 0.2799], ["C", "4a", 0.1511, 0.7967, 0.9282], ["C", "4a", 0.2113, 0.191, 0.2666], ["H", "4a", 0.0614, 0.6341, 0.4478], ["H", "4a", 0.0361, 0.3298, 0.5951], ["H", "4a", 0.1426, 0.704, 0.9359], ["H", "4a", 0.1061, 0.2523, 0.0823], ["H", "4a", 0.1736, 0.705, 0.2887], ["H", "4a", 0.157, 0.52, 0.2059], ["H", "4a", 0.2106, 0.8372, 0.9955], ["H", "4a", 0.2321, 0.5014, 0.3322], ["H", "4a", 0.2456, 0.875, 0.5827], ["O", "4a", 0.0891, 0.7673, 0.7369], ["O", "4a", 0.1517, 0.1734, 0.3584], ["N", "4a", 0.0817, 0.1661, 0.0987], ["Br", "4a", 0.0947, 0.4337, 0.0217], ["Br", "4a", 0.206, 0.9242, 0.2094]], "relaxed_in": "r²SCAN+rVV10", "starting_structure": "a measured one from the Crystallography Open Database"}, "values": {"electron_mass_mₑ": 7.3, "electron_masses_by_direction_mₑ": {"along a": 3.8, "along b": 6.8, "along c": "over 50"}, "electron_density_of_states_mass_mₑ": 13, "effective_density_of_conduction_states_at_300_K_per_cm3": 1.2e+21, "conduction_bottom_at": "zone-boundary point k = (0.5, 0, 0.5)", "distance_to_the_next_conduction_band_eV": 0.0, "hole_mass_mₑ": 25, "hole_masses_by_direction_mₑ": {"along c": 17, "along a": 27, "along b": 41}, "hole_density_of_states_mass_mₑ": 20, "effective_density_of_valence_states_at_300_K_per_cm3": 2.3e+21, "valence_top_at": "near k = (0.2, 0, 0)", "distance_to_the_next_valence_band_eV": 0.0}, "ground_state": {"method": "r²SCAN+rVV10", "program": "dft", "energy_above_hull_meV_per_atom": 190, "magnetic_order": "none"}, "notes_on_the_results": {"notes": ["Electrons, whose edge lies at the zone-boundary point k = (0.5, 0, 0.5): 3.78 mₑ along a, 6.76 along b and 1400 along c, with a harmonic mean of 7.26. Their density-of-states mass, with all bands and valleys, is 13.0 mₑ. Two bands meet at the edge, to within 5 meV."], "on_the_method": {"known_error": "We have no test on crystals of molecules or on bands as narrow as its electrons' and holes', whose masses depend strongly on the functional, and whose real carriers often hop as small polarons."}}, "run_times": {"this_property": ["r²SCAN+rVV10 single point with band energies, 6 runs (72 atoms, 12 k-points): from 11 s (bands at 2 k-points) to 8.2 min (bands at 320 k-points) on 16 vCPUs (Intel Xeon), summing to 22 min.", "BoltzTraP2, band interpolation and Boltzmann transport (72 atoms, 16 bands, 227 irreducible k-points): 4 s on 4 vCPUs (AMD EPYC).", "Together these used 5.8 vCPU-hours."]}}